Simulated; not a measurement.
{"formula": "CaMgSc4S8", "space_group": "R3m", "property": "large polarons", "method": {"name": "r²SCAN, by Fröhlich's model and Feynman's solution of it, from the band masses, the Born charges and the vibrations at Γ", "program": "dft", "known_error": "In our tests on six simple semiconductors and halides, the electrons' coupling lay within 20% of the value that follows from measurements in five (listed by Devreese, arXiv:cond-mat/0004497) and was half of it in CuCl (whose measured phonon we took from memory), and holes, edges of d or f bands and compounds of Pb, Bi or Po weren't tested."}, "notes": ["Masses are in electron masses, at the polar phonons' energy from each band edge, and α is the Fröhlich coupling. The model leaves out short-range forces, which can trap a carrier whatever its α.", "Here k is in the reciprocal vectors of the cell that is given.", "The remaining notes are on the crystal's structure and ground state.", "The gap in r²SCAN is typically 20 to 30% too narrow, by our tests."], "values": {"electron_frohlich_coupling": 1.72, "electron_polaron_binding_meV": 78, "electron_polaron_mass_m_e": 1.2, "hole_frohlich_coupling": null, "hole_polaron_binding_meV": null, "hole_polaron_mass_m_e": null, "mean_longitudinal_polar_phonon_meV": 45}, "structure": {"cell": {"a": 7.682, "c": 18.828}, "sites": [["Ca", "3a", 0, 0, 0], ["Mg", "3a", 0, 0, 0.3754], ["Sc", "3a", 0, 0, 0.7551], ["Sc", "9b", 0.1626, 0.8374, 0.2122], ["S", "3a", 0, 0, 0.1402], ["S", "3a", 0, 0, 0.6215], ["S", "9b", 0.1572, 0.8428, 0.464], ["S", "9b", 0.1854, 0.8146, 0.955]], "relaxed_in": "r²SCAN", "starting_structure": "a calculated one from the Alexandria database"}, "ground_state": {"method": "r²SCAN", "program": "dft", "energy_above_hull_meV_per_atom": 112, "magnetic_order": "none"}, "notes_on_the_results": {"notes": ["ε∞ is 5.51 and ε₀ is 13.3, and 1/ε∞ − 1/ε₀, as a mean over directions, is 0.106. The longitudinal polar modes that screen most lie between 30 and 51 meV.", "Electrons, at Γ: the conductivity mass is 0.87, and α uses ⟨√m⟩² = 0.84, over 2 bands. Summed over the polar modes, α is 1.72, and with a mean phonon of 45 meV the length √(ħ/2mω) is 10.1 Å. The polaron is bound by 78.3 meV, and its mass is 1.2. The bands' mixing, which is left out, would make the polaron heavier.", "Holes, at Γ: the conductivity mass is 3.0, and α uses ⟨√m⟩² = 3.7, over 2 bands. Summed over the polar modes, α is 3.58, and with a mean phonon of 45 meV the length √(ħ/2mω) is 4.8 Å. The polaron is bound by 168 meV, and its mass is 6.7. The bands' mixing, which is left out, would make the polaron heavier. By direction and band, the masses run from about 1.5 to 13 or more, so one mass stands for them only roughly. So heavy a carrier, with so short a length, may really be a small polaron, which this model doesn't describe. None of these numbers for the holes counts as a value, since in r²SCAN another valley at the zone-boundary point k = (0, 0.5, 1), or a flat stretch of the band, lies within 0.05 eV of their edge, and the model leaves that out."]}, "run_times": {"this_property": ["r²SCAN DFPT Γ-point phonons, permittivity and Born charges with their ground state (14 atoms, 4×4×4 k-mesh, further k-points of its own for the field's response): 48 s on 16 vCPUs (Intel Xeon).", "r²SCAN single point with band energies (14 atoms, 3×3×3 k-mesh, bands at 56 k-points): 6 s on 16 vCPUs (AMD EPYC).", "r²SCAN single point with band energies, 3 runs (14 atoms, 3×3×3 k-mesh, bands at 5 k-points): 12 to 15 s each on 4 vCPUs (Intel Xeon), summing to 41 s.", "Together these used 17 vCPU-minutes."]}}